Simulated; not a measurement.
{"formula": "B", "space_group": "Pnnm", "property": "quasiparticle band gap", "method": {"name": "G₀W₀ from r²SCAN, without phonons or spin–orbit coupling", "program": "dft", "known_error": "In our tests on 44 semiconductors without heavy atoms, none an oxide, G₀W₀ from r²SCAN missed the measured band gap by 0.15 eV on average, and was more often too wide."}, "notes": ["The DFT code gives the quasiparticle levels, and our own scripts extrapolate them in plane waves and k-points and interpolate them onto a denser mesh of k-points.", "Coordinates of k are in the reciprocal axes of the conventional cell.", "The remaining notes are on the crystal's structure and ground state.", "A real form can lie above another if it is made at high pressure or temperature. DFT can also misrank two forms, as r²SCAN puts rutile above anatase, and hcp Co above bcc."], "caution": "The crystal's structure or ground state is in some doubt; see the notes after the results.", "values": {"band_gap_eV": 2.22, "gap_type": "indirect", "valence_top_at": "near k = (0, 0.16, 0.36)", "conduction_bottom_at": "near k = (0.17, 0.37, 0.5)", "least_direct_gap_eV": 2.37, "least_direct_gap_at": "near k = (0.12, 0.31, 0.46)", "numerical_error_eV": 0.06, "quasiparticle_weight_at_valence_top": 0.79, "quasiparticle_weight_at_conduction_bottom": 0.8, "gap_between_the_same_states_in_r²SCAN_eV": 1.61, "gap_between_the_same_states_with_bare_exchange_eV": 7.3}, "measured": ["The measured band gap is 2.1 eV, at an unstated temperature, by optical absorption, taken here to be of the form with space group Pnnm (Zarechnaya, thesis, 2010).", "A measured gap includes the effects of vibrations and of spin–orbit coupling, which usually narrow it, and an optical one is lower again by the exciton's binding. Where the gap is indirect, a value that isn't said to be direct or indirect may be the lowest direct gap.", "Measured: band gap 2.1 eV (γ (orthorhombic))."], "structure": {"cell": {"a": 5.032, "b": 5.6, "c": 6.935}, "sites": [["B", "4g", 0.1479, 0.2292, 0], ["B", "4g", 0.3302, 0.9807, 0], ["B", "4g", 0.3357, 0.4924, 0], ["B", "8h", 0.1531, 0.4072, 0.2081], ["B", "8h", 0.1606, 0.7192, 0.1253]], "relaxed_in": "r²SCAN", "starting_structure": "a calculated one from the Materials Project"}, "ground_state": {"method": "r²SCAN", "program": "dft", "energy_above_hull_meV_per_atom": 29, "band_gap_eV": 1.61, "magnetic_order": "none"}, "notes_on_the_results": {"notes": ["On 32 k-points, with the screening and the empty bands cut off at 100 eV, G₀W₀'s gap is an unconverged 2.11 eV. Extrapolating the mesh, from 16 and 32 points, changes that by +0.01 eV. Extrapolating the basis, by runs with harder PAW files and cutoffs of up to 260 eV on a coarser mesh, and by a remainder that is fitted to higher cutoffs in small cells, changes it by +0.09 eV. An edge lies between the mesh's points, where the correction is interpolated. The numerical error is about ±0.06 eV, mostly from the basis.", "The remaining notes are on the crystal's structure and ground state.", "Another structure of this formula, a measured one (COD 9017847) in space group R-3m, lies 29 meV per atom below the crystal."]}, "run_times": {"this_property": ["G₀W₀@r²SCAN quasiparticle energies with their ground state, 6 runs (28 atoms): from 8 s (2 k-points, 486 bands, 100 eV screening cutoff) to 34 s (2 k-points, 1,902 bands, 260 eV screening cutoff) on 4 vCPUs (AMD EPYC), summing to 1.9 min.", "r²SCAN single point with band energies (28 atoms, 48 k-points, bands at 7 k-points): 9 s on 4 vCPUs (AMD EPYC).", "Together these used 8.3 vCPU-minutes."]}}